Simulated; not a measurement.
{"formula": "La12MgSi5", "space_group": "Immm", "property": "relaxed structure and formation energy", "method": {"name": "r²SCAN", "program": "dft", "known_error": "On alloys and other crystals with few anions or none in our tests, it missed measured formation enthalpies by 0.05 eV per atom and volumes by 1.5% on average. Its competing phases and elements may have used any of our builds. Put on one zero, their energies agreed within 0.13 meV per atom in nine of ten, but about one magnetic run in fifty ended in another state."}, "notes": ["A learned potential took the relaxation's first steps, and DFT finished it. No distortion of lower symmetry was looked for, except any that an order of spins or orbitals brings, so the crystal may be unstable against one.", "The states at the Fermi level are averaged over about 0.1 eV.", "A label such as La1 counts that element's sites, in the structure's order.", "The formation energy is relative to double hcp La, hcp Mg and diamond Si.", "Our list of phases has no other structure of this formula, so none was compared."], "caution": "Some of these results are doubtful; see the notes after them.", "structure": {"cell": {"a": 10.069, "b": 10.331, "c": 10.803}, "sites": [["La", "8l", 0, 0.2004, 0.2671], ["La", "8m", 0.2952, 0, 0.1812], ["La", "8n", 0.2356, 0.3229, 0], ["Mg", "2a", 0, 0, 0], ["Si", "2c", 0.5, 0.5, 0], ["Si", "4h", 0, 0.3809, 0.5], ["Si", "4j", 0.5, 0, 0.3892]], "relaxed_in": "r²SCAN", "before_relaxation": {"source": "a calculated one from the Alexandria database", "space_group": "Immm", "cell": {"a": 10.082, "b": 10.281, "c": 10.686}, "sites": [["La", "8l", 0, 0.2019, 0.2674], ["La", "8m", 0.2952, 0, 0.1803], ["La", "8n", 0.2336, 0.3241, 0], ["Mg", "2a", 0, 0, 0], ["Si", "2c", 0.5, 0.5, 0], ["Si", "4h", 0, 0.3792, 0.5], ["Si", "4j", 0.5, 0, 0.3881]]}}, "values": {"formation_energy_eV_per_atom": -0.478, "energy_above_hull_meV_per_atom": 41, "cohesive_energy_eV_per_atom": 4.49, "band_gap_eV": 0.0, "states_at_fermi_level_per_eV_per_atom": 0.63, "unenhanced_sommerfeld_coefficient_mJ_per_K2_per_mol_of_atoms": 1.49, "density_g_per_cm3": 5.41, "volume_Å3_per_atom": 31.22, "magnetic_order": "antiferromagnetic", "kind_of_order_is_decided_in_this_method": true, "net_moment_μB_per_formula_unit": 0.0, "dimensions_of_bonding": 3, "is_polar": false, "nearest_neighbours_Å": {"Si–Si": 2.39, "La–Si": 3.05, "La–Mg": 3.55}, "neighbours": {"La1": "3 Si (1 at 3.13, 1 at 3.26 and 1 at 3.53 Å), 1 Mg at 3.55 Å and 8 La at 3.67 to 3.94 Å", "La2": "3 Si (1 at 3.05 and 2 at 3.10 Å), 1 Mg at 3.56 Å and 9 La at 3.74 to 3.92 Å", "La3": "4 Si (3 at 3.23 and 1 at 3.39 Å), 9 La at 3.66 to 3.94 Å and 1 Mg at 4.09 Å", "Mg": "12 La (4 at 3.55, 4 at 3.56 and 4 at 4.09 Å) [icosahedron]", "Si1": "8 La (4 at 3.23 and 4 at 3.26 Å) [cube]", "Si2 and Si3": "1 Si at 2.39 to 2.46 Å and 8 La at 3.05 to 3.53 Å"}, "lowest_mixture_of_other_formulas": [{"formula": "La5Si3", "space_group": "I4/mcm", "share_of_atoms": 0.741, "formation_energy_eV_per_atom": -0.676, "structure_is_from": "the Materials Project"}, {"formula": "La4Mg", "space_group": "I4/mmm", "share_of_atoms": 0.247, "formation_energy_eV_per_atom": null, "structure_is_from": "the Materials Project"}, {"formula": "LaMg", "space_group": "Pm-3m", "share_of_atoms": 0.012, "formation_energy_eV_per_atom": null, "structure_is_from": "the Materials Project"}], "energy_above_that_mixture_meV_per_atom": 41}, "notes_on_the_results": {"notes": ["The hull is built from a list of measured and predicted phases of these elements, in the same method. Most of those were relaxed by a learned potential and then loosely by DFT, which in a few left the potential's cell as it was. Unlike the crystal, the competing phases and elements weren't searched for opposed orders of spins that no one atom holds, which could lower some of them.", "The relaxed crystal is itself among the listed phases, one from Alexandria.", "Each spin is spread over several atoms or lies between them. The spin density's absolute value adds up to 4.17 μB per formula unit, and the moments within atomic spheres, without their signs, to 1.01. The state that counts as parallel spins has a net moment of 1.85 μB per formula unit. DFT often gives a metal weak moments that the real one lacks, so this one's may not be real.", "In its magnetic order, a distortion strains the crystal by up to 0.2% and shifts atoms by up to 0.02 Å, which is averaged out in the structure that is given."]}, "run_times": {"relaxation_and_ground_state": ["The learned potential PET-MAD, first guess at the structure, which DFT may not use (18 atoms): 15 s on 4 vCPUs (AMD EPYC).", "r²SCAN single point (18 atoms, 16 k-points, spin-polarised): 68 s on 4 vCPUs (AMD EPYC).", "r²SCAN single point, 10 runs: from 7 s (18 atoms, 96 k-points, light settings) to 2.3 min (18 atoms, 96 k-points, spin-polarised, light settings) on 16 vCPUs (AMD EPYC), summing to 10 min.", "r²SCAN relaxation (18 atoms, 72 k-points, spin-polarised, 8 steps): 2.6 min on 16 vCPUs (AMD EPYC).", "r²SCAN single point, 20 runs (spin-polarised): from 18 s (18 atoms, 3×3×3 k-mesh, light settings) to 11 min (36 atoms, 96 k-points) on 16 vCPUs (Intel Xeon), summing to 39 min.", "r²SCAN single point, 2 runs (spin-polarised): 4.1 min (18 atoms, 192 k-points) and 6.8 min (36 atoms, 96 k-points) on 16 vCPUs (Intel Xeon).", "r²SCAN relaxation (36 atoms, 32 k-points, spin-polarised, 5 steps): 4.0 min on 16 vCPUs (Intel Xeon).", "r²SCAN single point with band energies (36 atoms, 96 k-points, bands at 104 k-points, spin-polarised): 9.9 min on 16 vCPUs (Intel Xeon).", "Together these used 20 vCPU-hours."]}}